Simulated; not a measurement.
{"formula": "BaCO3", "space_group": "R3m", "property": "lattice thermal conductivity", "of": {"temperature_K": 600}, "method": {"name": "the phonons' Boltzmann equation with three-phonon, four-phonon and isotope scattering, and wave-like tunnelling between branches, on forces from r²SCAN", "program": "The DFT code, phono3py 4.13 and FourPhonon 1.3, with our own scripts for the force constants", "known_error": "In our tests near 300 K, some in PBEsol, crystals that were too anharmonic for this method or had imaginary modes came out at 0.3 to 4 times the measured value."}, "notes": ["The crystal is taken as perfectly ordered, and any mixing of its elements on one kind of site, as in a solid solution, would usually lower the conductivity, and greatly if their masses differ widely.", "Wavevectors q are in the reciprocal axes of the conventional cell.", "The remaining notes are on the crystal's structure and ground state.", "A real form can lie above another if it is made at high pressure or temperature. DFT can also misrank two forms, as r²SCAN puts rutile above anatase, and hcp Co above bcc.", "The gap in r²SCAN is typically 20 to 30% too narrow, by our tests."], "caution": "Some of these results are doubtful; see the notes after them.", "structure": {"cell": {"a": 5.359, "c": 9.034}, "sites": [["Ba", "3a", 0, 0, 0], ["C", "3a", 0, 0, 0.4413], ["O", "9b", 0.1388, 0.8612, 0.4384]], "relaxed_in": "r²SCAN", "starting_structure": "a calculated one from the Materials Project"}, "values": {"conductivity_W_per_m_K": null}, "ground_state": {"method": "r²SCAN", "program": "dft", "energy_above_hull_meV_per_atom": 21, "magnetic_order": "none"}, "notes_on_the_results": {"notes": ["The conductivity isn't settled, since the calculation gives its phonons a mean width of 14.4% of their frequencies, which is too wide for the method, whose limit is 8%. That width may be the method's error, since the crystal has stiff bonds, with phonons up to 1520 cm⁻¹, and where such bonds swing, as in a molecular ion, this method can overstate four-phonon scattering. Without four-phonon scattering, whose calculated rates are unsure once they are so high, the mean width would be 2.8%. The fitted force constants give no imaginary phonon.", "The solution itself came to 1.32 W/(m K), as a mean over directions. That and the figures below may be far off, and count as no values. In our tests, crystals that were too anharmonic mostly came out at 0.4 to 0.9 times their measured conductivities, but CuI at 4 times. The force constants were fitted to the forces in 166 randomly displaced supercells, with Born charges found by perturbation theory with r²SCAN.", "By direction, the solution came to 1.51 W/(m K) in the plane of a and b, and 0.95 along c.", "The heat capacity is 2.32 MJ/(m³ K). In displacements as large as classical thermal motion's, the cubic forces are 18% of the harmonic ones. The strongest bonds set that figure, which says little of a loosely held atom. Over all the modes, most of which carry little heat, the phonons' widths are on average 14.4% of their frequencies, and would be 2.8% without four-phonon scattering. Four-phonon collisions make 33% of the scattering of those that carry the heat.", "Half of the heat is carried by phonons below 54 cm⁻¹, and nine tenths below 106, in a spectrum that reaches 1520 and whose widest gap runs from 263 to 691. Half is carried by free paths of over 6.3 nm, in modes that hold 1.4% of the heat capacity. Half is carried by phonons that are faster than 2.3 km/s, and half by those that live longer than 2.5 ps. These medians follow whichever modes still carry the heat, so more scattering can raise them.", "By frequency, in steps of 20 cm⁻¹ from zero, the shares of the heat are 10, 26, 21, 20, 12, 6 and 1%, with 4% above 140. By branch, counted from the lowest at each wavevector, the first 6 carry 26, 31, 39, 1, 1 and 0%, and the other 9 together 3%.", "These are the 8 modes with the largest shares of the heat on this mesh of 2,541 wavevectors, each with its number of equivalent wavevectors, its frequency, speed and lifetime, and their joint share: branch 3 at q = (0, 0, 1/7), ×2, 14 cm⁻¹, 2.8 km/s, 81 ps, 4.2%; branch 3 at q = (1/11, 0, 0), ×6, 35 cm⁻¹, 5.3 km/s, 6.1 ps, 4.2%; branch 3 at q = (1/11, 0, 1/7), ×6, 38 cm⁻¹, 4.8 km/s, 7.1 ps, 3.3%; branch 2 at q = (1/11, 0, 0), ×6, 20 cm⁻¹, 3.0 km/s, 10 ps, 2.4%; branch 3 at q = (0, 1/11, 1/7), ×6, 40 cm⁻¹, 5.0 km/s, 4.4 ps, 2.2%; branch 3 at q = (1/11, 1/11, 1/7), ×12, 61 cm⁻¹, 4.7 km/s, 2.5 ps, 1.8%; branch 2 at q = (0, 1/11, 1/7), ×6, 20 cm⁻¹, 2.8 km/s, 11 ps, 1.7%; branch 2 at q = (1/11, 0, 1/7), ×6, 24 cm⁻¹, 2.9 km/s, 7.8 ps, 1.4%. The modes nearest Γ also stand for the longer waves that the mesh misses, so their shares, and those of the lowest frequencies, depend on the mesh. The four-phonon rates are sampled at random, so the lifetime and share of a mode that is scattered mostly that way can be far off.", "It would be 65% higher without four-phonon scattering, the same with one isotope of each element, and the same by relaxation times, which treat every collision as resisting the flow. Tunnelling between modes gives 23% of it, or 0.30 W/(m K), which is left out of the shares of the heat above. Our own correction for the longest sound waves, which phono3py's mesh samples poorly, gives 8% of the conductivity. In grains of 100 nm, whose walls scatter every phonon, it is 1.19 W/(m K), or 90% as much. Of the heat in those grains, tunnelling aside, half is carried below 59 cm⁻¹ and nine tenths below 108, and the lowest three branches carry 95%. With the bulk crystal's tunnelling, the conductivity within such a grain is 1.39 W/(m K) along a, 1.39 along b and 0.80 along c. Tunnelling isn't calculated again for the mean values without four-phonon scattering, with one isotope of each element and in grains, but is held at 0.30 W/(m K).", "By the fitted force constants, the lowest optical mode at Γ is 151 cm⁻¹, moving the atoms mostly along c, with 56% of its kinetic energy on O, 30% on Ba and 14% on C; and the lowest mode of the waves that double the cell, at q = (1/2, 0, 1/2), is 60 cm⁻¹, moving the atoms mostly along c, with 85% of its kinetic energy on Ba and 15% on O.", "At 600 K its phonons are strongly damped. Heat then also shifts their frequencies, which is left out, and can change the value by a third or more. The widths and the four-phonon share may be too high, and the conductivity too low, since the crystal has stiff bonds, with phonons up to 1520 cm⁻¹, and where such bonds swing, as in a molecular ion, this method can overstate four-phonon scattering.", "A separate calculation of its harmonic spectrum, by frozen waves, found no imaginary mode at its own wavevectors.", "The remaining notes are on the crystal's structure and ground state.", "The crystal lies 21 meV per atom above another structure of this formula, a measured one (COD 9013804) in space group Pnma."]}, "run_times": {"this_property": ["Drawing of randomly displaced supercells: 1 s on 4 vCPUs (AMD EPYC).", "r²SCAN single point, 170 runs: from 6 s (20 atoms, 2×2×2 k-mesh) to 16 s (30 atoms, 16 k-points) on 4 vCPUs (AMD EPYC), summing to 26 min.", "r²SCAN DFPT permittivity and Born charges with their ground state (5 atoms, 175 k-points, further k-points of its own for the field's response): 8 s on 4 vCPUs (AMD EPYC).", "phono3py and FourPhonon, phonon Boltzmann transport with three-phonon scattering and randomly sampled four-phonon processes, after a fit of force constants to given forces (5 atoms, 2,541 three-phonon q-points): 2.9 min on 16 vCPUs (Intel Xeon).", "Together these used 2.5 vCPU-hours."]}}